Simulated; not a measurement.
{"formula": "Sr4InSn3", "space_group": "Pmm2", "property": "relaxed structure and formation energy", "method": {"name": "r²SCAN", "program": "dft", "known_error": "On alloys and other crystals with few anions or none in our tests, it missed measured formation enthalpies by 0.05 eV per atom and volumes by 1.5% on average. Its competing phases and elements may have used any of our builds. Put on one zero, their energies agreed within 0.13 meV per atom in nine of ten, but about one magnetic run in fifty ended in another state."}, "notes": ["A learned potential took the relaxation's first steps, and DFT finished it. No distortion of lower symmetry was looked for, except any that an order of spins or orbitals brings, so the crystal may be unstable against one.", "The values with spin–orbit coupling rest on a further run, with no atom moved. All the others leave it out.", "The hull is built from a list of measured and predicted phases of these elements, in the same method. Most of those were relaxed by a learned potential and then loosely by DFT, which in a few left the potential's cell as it was.", "The states at the Fermi level are averaged over about 0.1 eV.", "A label such as Sr1 counts that element's sites, in the structure's order.", "The formation energy is relative to fcc Sr (ferromagnetic in r²SCAN, unlike the real metal; the moments lower that metal by about 8 meV per Sr atom), tetragonal In and grey Sn.", "Our list of phases has no other structure of this formula, so none was compared.", "r²SCAN puts grey tin, the reference for Sn, about 0.1 eV per atom too far below white tin, the metal (against the real difference in Mehl et al., arXiv:2010.07168). So a metal's formation energy can be about 0.1 eV too high for each Sn atom, as our fit to measured intermetallics also finds, with a wide scatter. That changes its energy above the hull only where elemental Sn is a competing phase."], "structure": {"cell": {"a": 4.613, "b": 5.039, "c": 12.139}, "sites": [["Sr", "1a", 0, 0, 0], ["Sr", "1b", 0, 0.5, 0.4984], ["Sr", "1c", 0.5, 0, 0.2717], ["Sr", "1d", 0.5, 0.5, 0.7703], ["In", "1a", 0, 0, 0.7112], ["Sn", "1b", 0, 0.5, 0.2117], ["Sn", "1c", 0.5, 0, 0.5579], ["Sn", "1d", 0.5, 0.5, 0.0586]], "relaxed_in": "r²SCAN", "before_relaxation": {"source": "a guess, made by putting other elements into another crystal's structure, and relaxing or resizing it with learned potentials", "space_group": "Pmm2", "cell": {"a": 4.619, "b": 5.014, "c": 12.109}, "sites": [["Sr", "1a", 0, 0, 0], ["Sr", "1b", 0, 0.5, 0.4976], ["Sr", "1c", 0.5, 0, 0.2719], ["Sr", "1d", 0.5, 0.5, 0.7715], ["In", "1a", 0, 0, 0.7113], ["Sn", "1b", 0, 0.5, 0.2121], ["Sn", "1c", 0.5, 0, 0.5581], ["Sn", "1d", 0.5, 0.5, 0.0581]]}}, "values": {"formation_energy_eV_per_atom": -0.761, "energy_above_hull_meV_per_atom": 0, "cohesive_energy_eV_per_atom": 3.18, "band_gap_eV": 0.0, "states_at_fermi_level_per_eV_per_atom": 0.26, "unenhanced_sommerfeld_coefficient_mJ_per_K2_per_mol_of_atoms": 0.6, "density_g_per_cm3": 4.83, "volume_Å3_per_atom": 35.27, "magnetic_order": "none", "formation_energy_with_spin_orbit_eV_per_atom": -0.764, "band_gap_with_spin_orbit_eV": 0.0, "states_at_fermi_level_with_spin_orbit_per_eV_per_atom": 0.26, "dimensions_of_bonding": 3, "is_polar": true, "nearest_neighbours_Å": {"In–Sn": 2.96, "Sn–Sn": 2.96, "Sr–Sn": 3.47, "Sr–In": 3.49}, "neighbours": {"Sr1": "6 Sn (4 at 3.49 and 2 at 3.60 Å), 1 In at 3.51 Å and 2 Sr at 4.02 Å", "Sr2": "5 Sn (1 at 3.48 and 4 at 3.49 Å), 2 In at 3.61 Å and 2 Sr at 4.03 Å", "Sr3": "7 Sn (1 at 3.47, 4 at 3.49 and 2 at 3.61 Å) and 2 Sr at 4.02 Å", "Sr4": "4 In at 3.49 Å, 3 Sn (1 at 3.50 and 2 at 3.60 Å) and 2 Sr at 4.03 Å", "In": "2 Sn at 2.96 Å (102° apart) and 7 Sr (4 at 3.49, 1 at 3.51 and 2 at 3.61 Å)", "Sn1 and Sn3": "2 Sn at 2.96 Å (102° apart) and 7 Sr at 3.48 to 3.61 Å", "Sn2": "2 In at 2.96 Å (102° apart) and 7 Sr (1 at 3.47, 4 at 3.49 and 2 at 3.60 Å)"}, "lowest_mixture_of_other_formulas": [{"formula": "SrSn", "space_group": "Cmcm", "share_of_atoms": 0.625, "formation_energy_eV_per_atom": -0.795, "structure_is_from": "the Materials Project"}, {"formula": "SrIn2", "space_group": "P6_3/mmc", "share_of_atoms": 0.188, "formation_energy_eV_per_atom": -0.621, "structure_is_from": "the Materials Project"}, {"formula": "Sr2Sn", "space_group": "Pnma", "share_of_atoms": 0.188, "formation_energy_eV_per_atom": -0.753, "structure_is_from": "the Materials Project"}], "energy_above_that_mixture_meV_per_atom": -7}, "notes_on_the_results": {"notes": ["The relaxed crystal is itself among the listed phases, one built by analogy with a form of Sr₄PbSn₃.", "No moments survive from a start with parallel spins."]}, "run_times": {"relaxation_and_ground_state": ["The learned potential PET-MAD, first guess at the structure, which DFT may not use (8 atoms): 11 s on 4 vCPUs (Intel Xeon).", "r²SCAN single point (8 atoms, 32 k-points, spin-polarised): 27 s on 4 vCPUs (AMD EPYC).", "r²SCAN relaxation, 2 runs (8 atoms, 6 steps): 16 s (128 k-points) and 25 s (336 k-points) on 16 vCPUs (AMD EPYC).", "r²SCAN single point, 2 runs (8 atoms, 120 k-points, light settings): 13 s and 21 s (spin-polarised) on 4 vCPUs (AMD EPYC).", "r²SCAN single point with band energies (8 atoms, 168 k-points, bands at 158 k-points): 12 s on 16 vCPUs (AMD EPYC).", "r²SCAN single point with density of states (8 atoms, 72 k-points, 576-point k-mesh for the density of states): 13 s on 16 vCPUs (AMD EPYC).", "r²SCAN+SOC single point with density of states (8 atoms, 72 k-points, 576-point k-mesh for the density of states): 40 s on 16 vCPUs (AMD EPYC).", "Together these used 33 vCPU-minutes."]}}